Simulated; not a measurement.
{"formula": "Ca3(BO3)As", "space_group": "P6_3/mmc", "property": "electronic permittivity and Born charges", "method": {"name": "HSE06 perturbation theory, with the ions held, on the structure from r²SCAN", "program": "dft", "known_error": "In our tests of HSE06 on 19 crystals without moments, the electronic permittivity was typically 2% from the measured one, and at worst 35% too low."}, "notes": ["The indices and the reflectance, at normal incidence, hold well below the gap and above the vibrations, and the polarisability is by Clausius and Mossotti's relation. A single permittivity is a mean over directions, and the single index and the reflectance follow from the mean electronic permittivity. The principal indices are listed lowest first, and the birefringence is their spread.", "Tensors have x along a and y in the plane of a and b, and a Born tensor is that of the atom at its site's listed position, with a row for each direction of the field. An element's sites are numbered in the structure's order.", "The structure's stability wasn't tested in HSE06.", "The remaining notes are on the crystal's structure and ground state.", "The gap in r²SCAN is typically 20 to 30% too narrow, by our tests."], "structure": {"cell": {"a": 5.072, "c": 12.116}, "sites": [["Ca", "2b", 0, 0, 0.25], ["Ca", "4f", "1/3", "2/3", 0.6057], ["B", "2c", "1/3", "2/3", 0.25], ["As", "2a", 0, 0, 0], ["O", "6h", 0.4891, 0.9782, 0.25]], "relaxed_in": "r²SCAN", "starting_structure": "a calculated one, made by putting other elements into a structure from the Materials Project or the Crystallography Open Database and relaxing it with the learned potential PET-OMat"}, "values": {"electronic_permittivity": 4.62, "refractive_index": 2.15, "principal_refractive_indices": [2.054, 2.196, 2.196], "birefringence": 0.142, "reflectance_below_the_gap": 0.133, "electronic_polarisability_Å3_per_formula_unit": 17.6, "electronic_permittivity_tensor": [[4.82, 0, 0], [0, 4.82, 0], [0, 0, 4.22]], "born_charges_e": [{"site": "Ca1", "mean": 2.33, "tensor": [[2.15, 0, 0], [0, 2.15, 0], [0, 0, 2.69]]}, {"site": "Ca2", "mean": 2.3, "tensor": [[2.32, 0, 0], [0, 2.32, 0], [0, 0, 2.25]]}, {"site": "B", "mean": 2.3, "tensor": [[3.05, 0, 0], [0, 3.05, 0], [0, 0, 0.78]]}, {"site": "As", "mean": -2.56, "tensor": [[-2.7, 0, 0], [0, -2.7, 0], [0, 0, -2.3]]}, {"site": "O", "mean": -2.22, "tensor": [[-2.09, 0, 0], [0, -2.67, 0], [0, 0, -1.89]]}]}, "ground_state": {"method": "r²SCAN", "program": "dft", "energy_above_hull_meV_per_atom": 0, "magnetic_order": "none"}, "run_times": {"this_property": ["HSE06 single point (16 atoms, 32 k-points): 19 s on 16 vCPUs (Intel Xeon).", "HSE06 DFPT permittivity and Born charges with their ground state (16 atoms, 32 k-points, further k-points of its own for the field's response): 88 s on 32 vCPUs (Intel Xeon).", "Together these used 52 vCPU-minutes."]}}